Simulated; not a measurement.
{"formula": "Cd2Os2O7", "space_group": "Fd-3m", "property": "band gap", "method": {"name": "HSE06, without phonons or spin–orbit coupling", "program": "dft", "known_error": "In our one test on a magnet of a 4d or 5d metal HSE06's gap was about 2 eV wider than the measured one, and in 44 magnetic insulators of 3d metals it missed by 0.7 eV on average."}, "notes": ["Whether the gap is direct is judged in the zone of the magnetic cell, which is twice as large as the crystal's primitive cell and folds its bands.", "HSE06 with spin–orbit coupling isn't set up here for magnets.", "Spin–orbit coupling, which is left out, may change this gap.", "The remaining notes are on the crystal's structure and ground state.", "The magnetic orders were compared without spin–orbit coupling, which is strong on Os, and can change which is lowest.", "r²SCAN can choose the wrong magnetic order, or give one to a crystal that really has none."], "caution": "Some of these results are doubtful; see the notes after them.", "structure": {"origin_choice": 2, "cell": {"a": 10.196}, "sites": [["Cd", "16c", 0, 0, 0], ["Os", "16d", 0.5, 0.5, 0.5], ["O", "8a", 0.125, 0.125, 0.125], ["O", "48f", 0.4309, 0.125, 0.125]], "relaxed_in": "r²SCAN", "starting_structure": "a calculated one from the Materials Project"}, "values": {"band_gap_eV": 1.58, "gap_type": "indirect", "least_direct_gap_eV": 1.67, "band_gap_with_spin_orbit_eV": null}, "measured": ["The measured least direct gap is 0.158 eV, in the antiferromagnetic phase, at 150 K, by optical reflectance spectroscopy, on a single crystal (Sohn et al., Physical Review Letters, 2015).", "A measured gap includes the effects of vibrations and of spin–orbit coupling, which usually narrow it, and an optical one is lower again by the exciton's binding. Where the gap is indirect, a value that isn't said to be direct or indirect may be the lowest direct gap.", "Measured: band gap 0.08 eV (pyrochlore, resistivity).", "Measured: smallest direct gap 0.15 eV (cubic pyrochlore, single crystal, optical conductivity).", "Measured: smallest direct gap 0.16 eV (pyrochlore, 0 K, optical conductivity)."], "ground_state": {"method": "r²SCAN", "program": "dft", "energy_above_hull_meV_per_atom": 0, "band_gap_eV": 0.36, "band_gap_with_spin_orbit_eV": 0.24, "magnetic_order": "antiferromagnetic"}, "notes_on_the_results": {"notes": ["HSE06 can hold up moments and open a false gap in a compound of a 4d or 5d metal that is really a metal, as many ruthenates and molybdates are.", "The remaining notes are on the crystal's structure and ground state.", "In its magnetic order, a distortion shifts atoms by up to 0.07 Å, which is averaged out in the structure that is given.", "The ground state's band edges weren't searched for again with spin–orbit coupling, so its gap with that may be too wide."]}, "run_times": {"this_property": ["HSE06 single point with band energies (44 atoms, 18 k-points, bands at 6 k-points, spin-polarised): 2.4 min on 32 vCPUs (AMD EPYC)."]}}